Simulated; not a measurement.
{"material": "Ba₀.₅Ca₀.₅TiO₃/La₀.₅Y₀.₅Al₀.₂₅Sc₀.₇₅O₃ on SrTiO₃(001)", "family": "junctions of perovskite oxides", "design": {"substrate": "SrTiO3", "face": "001", "first": "Ba0.5Ca0.5TiO3", "second": "La0.5Y0.5Al0.25Sc0.75O3"}, "junction": "Ba₀.₅Ca₀.₅TiO₃/La₀.₅Y₀.₅Al₀.₂₅Sc₀.₇₅O₃ on SrTiO₃(001)", "structure": "perovskite", "substrate": "SrTiO₃", "face": "(001)", "method": {"program": "dft", "version": "0.2.0 for most permittivities and relaxations of superlattices", "settings": "PAW at 520 eV. Each layer is relaxed in r²SCAN as a strained bulk crystal. Its band edges are those of a dielectric-dependent hybrid, which is PBE0 with its share of exact exchange set once to the inverse of the layer's electronic permittivity in r²SCAN. r²SCAN adds the shifts from a finer k-mesh and from spin–orbit coupling. The potentials at the atoms of an r²SCAN superlattice line up the two layers, whose middles are held while the interfaces relax, and the barriers are the mean of its two interfaces'."}, "check_against_measurements": {"summary": "The barrier for holes was compared with five measured junctions (Schafranek et al., 2011; Treske et al., 2015; Baniecki et al., 2017; Kim et al., 2019; Hoffmann et al., 2026), which are too few for a verdict. Two of the five are photoemission values that their authors think 0.3 and 0.4 eV too small, and two more junctions were left out since laboratories disagree. Its mean error was 0.58 eV in a value, more than the measured values' mean size of 0.34 eV, and 0.43 eV in a change between two junctions, which beats predicting no change (0.73 eV) only through one of the five. Two barriers calculated as 1.1 eV were measured as 0.16 and 0.30 eV, and one calculated as −0.54 eV as 0.15 eV. HSE06, which hadn't been chosen beforehand, did better on the same five, with 0.37 eV in a value and 0.16 eV in a change. The barrier for electrons did worse than predicting no change, with a mean error of 1.2 eV on six junctions, whose values were derived from valence offsets and gaps, or from tunnelling fits that their authors call underestimates (Kim et al., 2017 and 2019; Cho et al., 2021). Alloys and the gaps are unchecked.", "properties": {"barrier for holes": {"bar": "missed, with too few cases, an error in a change of 0.43 eV, against a bar of 0.35 and 0.73 for predicting no change, and an error in a value of 0.58 eV, against a bar of 0.17", "least_change_taken_as_resolved": "0.75 eV"}}, "failed": {"barrier for electrons": "an error in a change of 0.83 eV, against a bar of 0.13 and 0.27 for predicting no change"}}, "warnings": "An alloy is one small ordered cell, the interfaces are undoped, and the atoms don't vibrate. Whether a layer could be grown, or would relax its strain, separate or take another structure, is untested. Each bulk layer keeps a centre of inversion, so a ferroelectric is calculated unpolarised. The superlattice's free planes can polarise. In five junctions with a titanate, barring their moves in the plane changed the r²SCAN line-up by up to 0.05 eV. Relaxed in the DFT code's r²SCAN, eleven alloys' lattice constants lay from 0.1% below to 0.8% above the interpolated ones, so an alloy's strains can be out by that much. Two B cations in equal amounts are in rock-salt order, whose gap may be far from a random alloy's. The layers share an AO plane at one interface and a BO₂ plane at the other, and the barriers are the mean of the two. Those planes leave no charge even where the cations' valences differ, so any electron gas is left out.", "definitions": "The barrier for electrons is the second layer's conduction edge less the first's, and that for holes is the first's valence edge less the second's. Of the four methods, the last is the result, and the only one that the check against measurements speaks of. The substrate only sets the lattice in the plane. Strain is positive under tension, against a lattice that in an alloy is interpolated linearly between calculated ones.", "barriers_from_the_first_layer_into_the_second_eV": {"r²SCAN": {"electrons": 2.487, "holes": -0.171}, "HSE06": {"electrons": 2.684, "holes": -0.133}, "dielectric-dependent hybrid": {"electrons": 2.864, "holes": 0.171}, "that hybrid with spin–orbit coupling": {"electrons": 2.874, "holes": 0.167}}, "calculated_alignment": "straddling (type I)", "layers": [{"material": "Ba₀.₅Ca₀.₅TiO₃", "is_an_ordered_model_of_an_alloy": true, "strains_along_the_cell_vectors_in_the_plane_percent": [-0.02, -0.02], "principal_strains_in_the_plane_percent": [-0.02, -0.02], "strain_along_the_growth_percent": 0.48, "mean_bonds_A": {"Ti–O": 1.962}, "mean_B_O_B_angles_degrees": {"in the plane": 173.9, "across the plane": 169.6}, "electronic_permittivity_r2scan": 5.84, "share_of_exact_exchange": 0.171, "orbitals_of_the_edges_r2scan": {"valence": {"O 2p": 0.991, "Ti 3d": 0.006}, "conduction": {"O 2p": 0.01, "Ti 3d": 0.99}}, "gap_eV": {"r²SCAN": 2.302, "HSE06": 3.372, "dielectric-dependent hybrid": 3.397, "that hybrid with spin–orbit coupling": 3.39}, "structure_before_relaxing_A": {"symbols": ["O", "O", "O", "O", "O", "O", "O", "O", "O", "O", "O", "O", "Ti", "Ti", "Ti", "Ti", "Ba", "Ca", "Ba", "Ca"], "cell": [[5.524, 0.0, 0.0], [0.0, 5.524, 0.0], [0.0, 0.0, 7.813849]], "positions": [[1.2429, 1.5191, -0.195359], [4.0049, 1.2429, 0.195359], [1.5191, 4.2811, -0.195359], [4.2811, 4.0049, 0.195359], [0.276181, 0.0, 1.953462], [2.485819, 2.762, 1.953462], [1.2429, 1.5191, 4.102284], [4.0049, 1.2429, 3.711565], [1.5191, 4.2811, 4.102284], [4.2811, 4.0049, 3.711565], [-0.276181, 0.0, 5.860386], [3.038181, 2.762, 5.860386], [0.0, 0.0, 0.0], [2.762, 2.762, 0.0], [0.0, 0.0, 3.906924], [2.762, 2.762, 3.906924], [2.762, 0.0, 1.953462], [0.0, 2.762, 1.953462], [2.762, 0.0, 5.860386], [0.0, 2.762, 5.860386]]}, "structure_after_relaxing_A": {"symbols": ["O", "O", "O", "O", "O", "O", "O", "O", "O", "O", "O", "O", "Ti", "Ti", "Ti", "Ti", "Ba", "Ca", "Ba", "Ca"], "cell": [[5.524, 0.0, 0.0], [0.0, 5.524, 0.0], [0.0, 0.0, 7.850358]], "positions": [[1.301508, 1.460501, 7.692224], [4.133908, 1.371909, 0.000315], [1.390092, 4.152091, 7.850043], [4.222492, 4.063499, 0.158134], [0.080587, 0.159489, 1.96259], [2.601993, 2.68169, 1.96259], [1.301508, 1.460501, 4.083313], [4.133908, 1.371909, 3.924864], [1.390092, 4.152091, 3.925494], [4.222492, 4.063499, 3.767045], [5.443413, -0.159489, 5.887769], [2.922007, 2.84231, 5.887769], [0.0, 0.0, 0.0], [2.762, 2.762, 0.0], [0.0, 0.0, 3.925179], [2.762, 2.762, 3.925179], [2.775679, -0.013759, 1.96259], [0.046606, 2.715303, 1.96259], [2.748321, 0.013759, 5.887769], [-0.046606, 2.808697, 5.887769]]}}, {"material": "La₀.₅Y₀.₅Al₀.₂₅Sc₀.₇₅O₃", "is_an_ordered_model_of_an_alloy": true, "strains_along_the_cell_vectors_in_the_plane_percent": [-0.74, -0.74], "principal_strains_in_the_plane_percent": [-0.74, -0.74], "strain_along_the_growth_percent": 1.19, "mean_bonds_A": {"Al–O": 1.944, "Sc–O": 2.085}, "mean_B_O_B_angles_degrees": {"in the plane": 147.3, "across the plane": 147.4}, "electronic_permittivity_r2scan": 4.42, "share_of_exact_exchange": 0.226, "orbitals_of_the_edges_r2scan": {"valence": {"O 2p": 0.968, "La 5p": 0.007, "La 5d": 0.01, "Y 4d": 0.007}, "conduction": {"O 2p": 0.057, "Sc 3d": 0.602, "La 5d": 0.136, "La 4f": 0.182, "Y 4d": 0.018}}, "gap_eV": {"r²SCAN": 4.618, "HSE06": 5.923, "dielectric-dependent hybrid": 6.432, "that hybrid with spin–orbit coupling": 6.432}, "structure_before_relaxing_A": {"symbols": ["O", "O", "O", "O", "O", "O", "O", "O", "O", "O", "O", "O", "Al", "Sc", "Sc", "Sc", "La", "Y", "La", "Y"], "cell": [[5.524, 0.0, 0.0], [0.0, 5.524, 0.0], [0.0, 0.0, 7.906]], "positions": [[1.2429, 1.5191, -0.197627], [4.0049, 1.2429, 0.197627], [1.5191, 4.2811, -0.197627], [4.2811, 4.0049, 0.197627], [0.276232, 0.0, 1.9765], [2.485768, 2.762, 1.9765], [1.2429, 1.5191, 4.150627], [4.0049, 1.2429, 3.755373], [1.5191, 4.2811, 4.150627], [4.2811, 4.0049, 3.755373], [-0.276232, 0.0, 5.9295], [3.038232, 2.762, 5.9295], [0.0, 0.0, 0.0], [2.762, 2.762, 0.0], [0.0, 0.0, 3.953], [2.762, 2.762, 3.953], [2.762, 0.0, 1.9765], [0.0, 2.762, 1.9765], [2.762, 0.0, 5.9295], [0.0, 2.762, 5.9295]]}, "structure_after_relaxing_A": {"symbols": ["O", "O", "O", "O", "O", "O", "O", "O", "O", "O", "O", "O", "Al", "Sc", "Sc", "Sc", "La", "Y", "La", "Y"], "cell": [[5.524, 0.0, 0.0], [0.0, 5.524, 0.0], [0.075812, -0.062093, 7.964811]], "positions": [[1.132814, 1.528643, 7.554182], [4.012597, 1.119348, 0.358189], [1.587215, 4.342559, 7.606622], [4.466999, 3.933264, 0.410629], [0.48622, 0.230184, 1.890177], [2.149888, 2.832245, 1.980226], [1.104028, 1.667532, 4.526042], [3.878508, 1.047841, 3.592592], [1.721305, 4.414066, 4.372219], [4.495784, 3.794375, 3.438768], [5.113592, -0.292277, 6.074634], [3.449924, 2.629661, 5.984584], [0.0, 0.0, 0.0], [2.762, 2.762, 0.0], [0.037906, -0.031047, 3.982405], [2.799906, 2.730953, 3.982405], [2.833306, -0.233886, 1.958537], [-0.049589, 2.470368, 1.887678], [2.766506, 0.171792, 6.006273], [0.125402, 2.991538, 6.077133]]}}], "superlattice": {"thicknesses_A": {"Ba₀.₅Ca₀.₅TiO₃": 21.6, "La₀.₅Y₀.₅Al₀.₂₅Sc₀.₇₅O₃": 25.9}, "atoms_held": [1, 3, 6, 8, 11, 14, 17, 20, 23, 26, 29, 31, 34, 36, 39, 42, 45, 48, 51, 53, 56, 59, 63, 66, 70, 73, 76, 79, 82, 85, 89, 92, 95, 98, 102, 105, 108, 111, 115, 118], "structure_before_relaxing_A": {"symbols": ["O", "O", "O", "O", "O", "O", "O", "O", "O", "O", "O", "O", "O", "O", "O", "O", "O", "O", "O", "O", "O", "O", "O", "O", "O", "O", "O", "O", "O", "O", "O", "O", "O", "Ti", "Ti", "Ti", "Ti", "Ti", "Ti", "Ti", "Ti", "Ti", "Ti", "Ti", "Ba", "Ba", "Ba", "Ca", "Ca", "Ca", "Ba", "Ba", "Ca", "Ca", "Ca", "O", "O", "O", "O", "O", "O", "O", "O", "O", "O", "O", "O", "O", "O", "O", "O", "O", "O", "O", "O", "O", "O", "O", "O", "O", "O", "O", "O", "O", "O", "O", "O", "O", "O", "O", "O", "O", "O", "O", "Al", "Al", "Al", "Sc", "Sc", "Sc", "Sc", "Sc", "Sc", "Sc", "Sc", "Sc", "Sc", "La", "La", "La", "Y", "Y", "Y", "La", "La", "La", "La", "Y", "Y", "Y"], "cell": [[5.524, 0.0, 0.0], [0.0, 5.524, 0.0], [0.246389, -0.201802, 47.47412]], "positions": [[1.547897, 1.258699, 47.315986], [1.301508, 1.460501, 7.692224], [1.301508, 1.460501, 15.542582], [4.133908, 1.371909, 7.850673], [4.133908, 1.371909, 15.701031], [1.636481, 3.950289, 47.473805], [1.390092, 4.152091, 7.850043], [1.390092, 4.152091, 15.700401], [4.222492, 4.063499, 8.008492], [4.222492, 4.063499, 15.85885], [0.080587, 0.159489, 1.96259], [0.080587, 0.159489, 9.812948], [5.604587, 0.159489, 17.663306], [2.601993, 2.68169, 1.96259], [2.601993, 2.68169, 9.812948], [2.601993, 2.68169, 17.663306], [1.301508, 1.460501, 4.083313], [1.301508, 1.460501, 11.933671], [1.301508, 1.460501, 19.784029], [4.133908, 1.371909, 3.924864], [4.133908, 1.371909, 11.775222], [4.133908, 1.371909, 19.62558], [1.390092, 4.152091, 3.925494], [1.390092, 4.152091, 11.775852], [1.390092, 4.152091, 19.62621], [4.222492, 4.063499, 3.767045], [4.222492, 4.063499, 11.617403], [4.222492, 4.063499, 19.467761], [5.443413, 5.364511, 5.887769], [5.443413, 5.364511, 13.738127], [2.922007, 2.84231, 5.887769], [2.922007, 2.84231, 13.738127], [2.922007, 2.84231, 21.588485], [0.0, 0.0, -0.0], [5.524, 0.0, 7.850358], [5.524, 0.0, 15.700716], [2.762, 2.762, 7.850358], [2.762, 2.762, 15.700716], [5.524, 0.0, 3.925179], [5.524, 0.0, 11.775537], [5.524, 0.0, 19.625895], [2.762, 2.762, 3.925179], [2.762, 2.762, 11.775537], [2.762, 2.762, 19.625895], [2.775679, 5.510241, 1.96259], [2.775679, -0.013759, 9.812948], [2.775679, -0.013759, 17.663306], [0.046606, 2.715303, 1.96259], [5.570606, 2.715303, 9.812948], [5.570606, 2.715303, 17.663306], [2.748321, 0.013759, 5.887769], [2.748321, 0.013759, 13.738127], [5.477394, 2.808697, 5.887769], [5.477394, 2.808697, 13.738127], [5.477394, 2.808697, 21.588485], [1.075955, 1.575213, 23.169058], [1.151767, 1.51312, 31.133869], [1.227579, 1.451027, 39.09868], [4.03155, 1.103825, 23.937876], [4.107362, 1.041732, 31.902687], [4.183174, 0.979639, 39.867498], [4.012597, 1.119348, 0.358189], [1.530356, 4.389129, 23.221498], [1.606168, 4.327036, 31.186309], [1.68198, 4.264943, 39.15112], [4.485952, 3.917741, 23.990316], [4.561764, 3.855648, 31.955127], [4.637576, 3.793555, 39.919938], [4.466999, 3.933264, 0.410629], [0.505173, 0.214661, 25.469864], [0.580985, 0.152568, 33.434675], [0.656797, 0.090475, 41.399486], [2.168841, 2.816722, 25.559913], [2.244653, 2.754629, 33.524724], [2.320465, 2.692536, 41.489535], [1.122981, 1.652009, 28.105729], [1.198793, 1.589916, 36.07054], [1.274605, 1.527823, 44.035351], [3.897461, 1.032318, 27.172279], [3.973273, 0.970225, 35.13709], [4.049085, 0.908132, 43.101901], [1.740258, 4.398543, 27.951906], [1.81607, 4.33645, 35.916717], [1.891882, 4.274357, 43.881528], [4.514737, 3.778852, 27.018455], [4.590549, 3.716759, 34.983266], [4.666361, 3.654666, 42.948077], [5.056733, 5.278293, 21.68951], [5.132545, 5.2162, 29.654321], [5.208357, 5.154107, 37.619132], [5.284169, 5.092014, 45.583943], [3.468877, 2.614138, 29.564271], [3.544689, 2.552045, 37.529082], [3.620501, 2.489952, 45.493893], [5.542953, -0.015523, 23.579687], [5.618765, -0.077616, 31.544498], [5.694577, -0.139709, 39.509309], [2.780953, 2.746477, 23.579687], [2.856765, 2.684384, 31.544498], [2.932577, 2.622291, 39.509309], [2.762, 2.762, 0.0], [5.580859, -0.04657, 27.562092], [5.656671, -0.108663, 35.526903], [5.732483, -0.170756, 43.491714], [2.818859, 2.71543, 27.562092], [2.894671, 2.653337, 35.526903], [2.970483, 2.591244, 43.491714], [2.852259, 5.274591, 25.538224], [2.928071, 5.212498, 33.503035], [3.003883, 5.150405, 41.467846], [5.493364, 2.454845, 25.467365], [5.569176, 2.392752, 33.432176], [5.644988, 2.330659, 41.396987], [2.709647, 0.218362, 21.621149], [2.785459, 0.156269, 29.58596], [2.861271, 0.094176, 37.550771], [2.937083, 0.032083, 45.515582], [5.668355, 2.976015, 29.65682], [0.220167, 2.913922, 37.621631], [0.295979, 2.851829, 45.586442]]}, "structure_after_relaxing_A": {"symbols": ["O", "O", "O", "O", "O", "O", "O", "O", "O", "O", "O", "O", "O", "O", "O", "O", "O", "O", "O", "O", "O", "O", "O", "O", "O", "O", "O", "O", "O", "O", "O", "O", "O", "Ti", "Ti", "Ti", "Ti", "Ti", "Ti", "Ti", "Ti", "Ti", "Ti", "Ti", "Ba", "Ba", "Ba", "Ca", "Ca", "Ca", "Ba", "Ba", "Ca", "Ca", "Ca", "O", "O", "O", "O", "O", "O", "O", "O", "O", "O", "O", "O", "O", "O", "O", "O", "O", "O", "O", "O", "O", "O", "O", "O", "O", "O", "O", "O", "O", "O", "O", "O", "O", "O", "O", "O", "O", "O", "O", "Al", "Al", "Al", "Sc", "Sc", "Sc", "Sc", "Sc", "Sc", "Sc", "Sc", "Sc", "Sc", "La", "La", "La", "Y", "Y", "Y", "La", "La", "La", "La", "Y", "Y", "Y"], "cell": [[5.524, 0.0, 0.0], [0.0, 5.524, 0.0], [0.246389, -0.201802, 47.47412]], "positions": [[1.407009, 1.332078, 47.062119], [1.301508, 1.460501, 7.692224], [1.285481, 1.473604, 15.523909], [4.133908, 1.371909, 7.850673], [4.123704, 1.394921, 15.741408], [1.819348, 4.162688, 47.092345], [1.390092, 4.152091, 7.850043], [1.365149, 4.150532, 15.691243], [4.222492, 4.063499, 8.008492], [4.200805, 4.075525, 15.873279], [0.156683, 0.214447, 1.97441], [0.080587, 0.159489, 9.812948], [5.653445, 0.167145, 17.669561], [2.449377, 2.690286, 2.046921], [2.601993, 2.68169, 9.812948], [2.505252, 2.683138, 17.682346], [1.24326, 1.493415, 4.176543], [1.301508, 1.460501, 11.933671], [1.269177, 1.451272, 19.951533], [4.088156, 1.380083, 3.892581], [4.133908, 1.371909, 11.775222], [4.020037, 1.177921, 19.605462], [1.353066, 4.180133, 3.981801], [1.390092, 4.152091, 11.775852], [1.58594, 4.250472, 19.873194], [4.194732, 4.079648, 3.769892], [4.222492, 4.063499, 11.617403], [4.388271, 3.889168, 19.333252], [5.414898, 5.377186, 5.90728], [5.443413, 5.364511, 13.738127], [2.929304, 2.844787, 5.913417], [2.922007, 2.84231, 13.738127], [3.191208, 2.783696, 21.522766], [-0.034412, 0.0044, -0.009256], [5.524, -0.0, 7.850358], [5.539846, -0.028402, 15.729198], [2.762, 2.762, 7.850358], [2.764045, 2.735986, 15.705731], [5.550148, -0.035476, 3.943877], [5.524, 0.0, 11.775537], [5.525475, 0.066835, 19.722439], [2.767165, 2.721417, 3.935853], [2.762, 2.762, 11.775537], [2.874511, 2.834728, 19.649953], [2.783289, 5.468439, 1.978264], [2.775679, -0.013759, 9.812948], [2.777624, -0.029604, 17.671077], [0.048243, 2.673445, 2.202846], [5.570606, 2.715303, 9.812948], [5.583908, 2.694506, 17.523395], [2.750203, 0.0071, 5.900439], [2.748321, 0.013759, 13.738127], [5.487793, 2.793596, 5.976587], [5.477394, 2.808697, 13.738127], [5.593363, 2.942783, 21.617264], [1.146216, 1.510058, 23.159715], [1.151767, 1.51312, 31.133869], [1.230045, 1.451097, 39.084312], [4.055858, 1.106042, 23.81962], [4.107362, 1.041732, 31.902687], [4.190125, 0.983619, 39.848698], [3.987357, 1.076091, 0.011302], [1.567211, 4.408121, 23.278251], [1.606168, 4.327036, 31.186309], [1.682439, 4.262301, 39.145857], [4.475592, 3.951675, 23.932699], [4.561764, 3.855648, 31.955127], [4.638414, 3.794809, 39.896155], [4.576482, 3.844166, 0.343978], [0.484738, 0.235523, 25.463327], [0.580985, 0.152568, 33.434675], [0.656796, 0.092516, 41.368691], [2.182191, 2.804293, 25.537868], [2.244653, 2.754629, 33.524724], [2.32645, 2.664264, 41.466412], [1.126808, 1.656061, 28.109936], [1.198793, 1.589916, 36.07054], [1.282925, 1.523817, 44.048359], [3.881219, 1.023324, 27.171205], [3.973273, 0.970225, 35.13709], [4.060946, 0.901244, 43.104907], [1.745541, 4.407269, 27.922289], [1.81607, 4.33645, 35.916717], [1.945767, 4.311877, 43.752799], [4.518755, 3.779558, 26.970329], [4.590549, 3.716759, 34.983266], [4.672449, 3.652975, 42.883777], [5.195132, 5.323579, 21.588498], [5.133649, 5.214131, 29.645302], [5.208357, 5.154107, 37.619132], [5.349906, 5.021667, 45.507506], [3.469626, 2.622221, 29.556276], [3.544689, 2.552045, 37.529082], [3.610843, 2.558827, 45.455827], [5.590299, -0.026602, 23.580678], [5.618765, -0.077616, 31.544498], [5.695671, -0.1386, 39.490416], [2.757585, 2.738815, 23.554041], [2.856765, 2.684384, 31.544498], [2.935662, 2.620751, 39.496915], [2.830812, 2.79843, 0.001758], [5.580256, -0.035848, 27.548309], [5.656671, -0.108663, 35.526903], [5.753709, -0.19414, 43.424152], [2.824076, 2.720048, 27.548183], [2.894671, 2.653337, 35.526903], [2.978711, 2.59476, 43.461773], [2.862677, 5.286251, 25.506222], [2.928071, 5.212498, 33.503035], [3.013098, 5.147414, 41.449378], [5.503849, 2.484932, 25.404423], [5.569176, 2.392752, 33.432176], [5.65196, 2.333442, 41.355198], [2.741093, 0.140022, 21.651844], [2.781134, 0.158152, 29.572741], [2.861271, 0.094176, 37.550771], [2.954222, 0.033635, 45.43935], [5.670279, 2.974623, 29.658359], [0.220167, 2.913922, 37.621631], [0.293942, 2.782167, 45.63282]]}}, "run_times": ["r²SCAN relaxation of a strained layer in the DFT code, 4 runs (20 atoms): 57 to 90 s each on 16 vCPUs (AMD EPYC, Intel Xeon).", "r²SCAN bands and permittivity of a strained layer in the DFT code, 2 runs (20 atoms): 84 to 137 s each on 16 vCPUs (AMD EPYC).", "r²SCAN, HSE06, dielectric-dependent hybrid and spin–orbit levels of a strained layer in the DFT code, 2 runs (20 atoms): 123 to 157 s each on 16 vCPUs (AMD EPYC).", "r²SCAN relaxation of the superlattice (120 atoms): 274 s on 16 vCPUs (AMD EPYC)."]}